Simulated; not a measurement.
{"formula": "Na2Rh2GeS6", "space_group": "C2/m", "property": "orbital make-up of the electronic states", "method": {"name": "r²SCAN, with Löwdin's projections of the states", "program": "our DFT code", "known_error": "In our tests on 61 crystals, our DFT code and VASP agreed within 0.05 eV on a centre and 1 point on a share nine times in ten, but another choice of orbitals often changes a share by 10 to 60% of itself, and typically moves a centre by 0.1 eV, or by 0.3 for an early metal's d and 0.7 for a metal's p."}, "notes": ["Our DFT code projects the states on free atoms' orbitals, made orthogonal by Löwdin's method, and our own script averages over energy, so counts and shares are approximate.", "A shell's centre is the mean energy of the middle 80% of its filled states, over all its element's atoms, and its marks are the means around their 10% and 90% points. Its count includes its share of the bonds, so a formally empty shell has one too.", "Energies are from the valence-band top, and states are counted down to −12 eV, or −17 for Ge 4s, Ge 4p and S 3p. A shell may have gaps between its marks, so its centre is a mean and needn't be a level. Weight in a distant band can pull a mark far out, and the centre too.", "The shares of the highest filled and the lowest empty state are means over any states that are degenerate with them. Those within 0.3 eV can differ, since a flatter band nearby can outweigh that state.", "The rest of the states lies in shells that aren't named, such as most elements' outer s, or in no orbital, as between the atoms. Most metals' empty p shells aren't projected on, so their neighbours' counts and shares take in part of that weight.", "The remaining notes are on the crystal's structure and ground state.", "The gap in r²SCAN is typically 20 to 30% too narrow, by our tests."], "structure": {"cell": {"a": 6.101, "b": 10.642, "c": 6.874, "beta": 107.31}, "sites": [["Na", "4g", 0, 0.1659, 0], ["Rh", "4h", 0, 0.3326, 0.5], ["Ge", "2c", 0, 0, 0.5], ["S", "4i", 0.2722, 0, 0.3091], ["S", "8j", 0.233, 0.1702, 0.6912]], "relaxed_in": "r²SCAN", "starting_structure": "a calculated one from the Alexandria database"}, "values": {"filled_shells": {"Rh 4d": {"electrons_per_atom": 7.8, "centre_eV": -2.16, "lower_mark_eV": -4.7, "upper_mark_eV": -0.3}, "Ge 4s": {"electrons_per_atom": 1.3, "centre_eV": -8.62, "lower_mark_eV": -14.2, "upper_mark_eV": -2.7}, "Ge 4p": {"electrons_per_atom": 2.1, "centre_eV": null, "lower_mark_eV": null, "upper_mark_eV": -1.3}, "S 3p": {"electrons_per_atom": 4.6, "centre_eV": -2.75, "lower_mark_eV": -5.2, "upper_mark_eV": -0.4}}, "shares_within_0.3_eV_of_the_valence_band_top_percent": {"S 3p": 55, "Rh 4d": 42, "Ge 4p": 1, "the rest": 2}, "shares_within_0.3_eV_of_the_conduction_band_bottom_percent": {"S 3p": 44, "Rh 4d": 32, "Ge 4s": 9, "Ge 4p": 1, "the rest": 14}, "shares_of_the_highest_filled_state_percent": {"S 3p": 65, "Rh 4d": 33, "the rest": 2}, "shares_of_the_lowest_empty_state_percent": {"Rh 4d": 37, "S 3p": 35, "Ge 4s": 4, "Ge 4p": 3, "the rest": 20}}, "ground_state": {"method": "r²SCAN", "program": "our DFT code", "energy_above_hull_meV_per_atom": 0, "magnetic_order": "none"}, "notes_on_the_results": {"notes": ["Part of Ge 4p lies far down, among the s bands, which pull its lower mark down to −13.0 eV, and can pull its centre too, which comes out at −6.38 eV, so neither is given as a value."]}, "run_times": {"this_property": ["Our DFT code, r²SCAN single point with density of states (11 atoms, 100 k-points, 1,089-point k-mesh for the density of states): 32 s on 16 vCPUs (Intel Xeon)."]}}